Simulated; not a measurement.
{"step": "CuH* → Cu* + H*", "face": "θ-CuAl₂(101)", "about": "Part of a network of reactions for the thermal atomic layer deposition of CuAl2 on itself. The slab was cut from the crystal at rev-vdW-DF2's lattice (a = 6.044, c = 4.870 Å), and is 6.3 Å thick, with its lowest 42% of atoms held and Al and Cu outermost. In rev-vdW-DF2 its surface energy is 20% above that of the lowest face that was tried, (001), at chemical potentials midway between those of the film's equilibria with its two neighbouring solids. In rev-vdW-DF2's tests of this slab with Cl, CO and an adatom, a finer k-mesh than the energies' moved an energy of adsorption by up to 0.03 eV (2.5%), a wider cell (where the site was the same) by 0.01 eV (1.1%), and more held layers by 0.11 eV (10.4%), where the percentages are of those energies' mean size. By rev-vdW-DF2's static energies this ending would take up more Al even at the film's Al-poor limit, so a lone fragment here binds to a face that would probably be partly covered. The film is taken to be this form of the crystal, though it may grow in another, or be amorphous.", "method": "Plane-wave PAW DFT in our DFT code. rev-vdW-DF2 made the structures and vibrations, from starts that learned potentials proposed, and r²SCAN+rVV10, optB88-vdW and RPBE are single points on those structures. optB88-vdW is close kin to rev-vdW-DF2, so their agreement shows little, and RPBE has no dispersion, so it binds large fragments too weakly. A star marks what is adsorbed. Each fragment is alone in its cell on a clean face, where a film that grows is crowded and rough. Energies are electronic, with no zero-point energy unless they say so. The slab is Al48Cu24, with its lowest 30 atoms held, in a cell of 1.41 nm² by 20 Å, with a dipole correction. Its k-mesh is 2×2 shifted for structures and 3×3 shifted for energies, which are extrapolated from a Gaussian smearing of 0.2 eV. Each energy had a search for lower electronic states. rev-vdW-DF2's also tested for a magnet, and the other methods have spin only where it found one. Wavenumbers are with the slab held still, so by the reduced mass the stretch of a bond to one of its atoms is too low, by up to about half where that atom is much the lighter. Reactants and products are each at their lowest found, and apart, from runs that aren't among those timed here. Atoms count as bonded within 1.22 times the sum of their covalent radii plus 0.1 Å, and hollows of different stacking aren't told apart.", "search": "The learned potential PET-MAD began 18 scans and 40 guesses with the bonds half made, and refined the lowest, which it also tried at 24 other places. Another learned potential climbed from 32 copies of the lowest tops. DFT tried 2 of the lowest paths, and a lower one may exist. Moves between sites and conformers are taken to be faster than the step. One calculator jumped between all these structures, which is the likely cause of any warning on its trajectory's energy.", "known_errors": ["Against 15 barriers of small molecules on Ru, Rh, Ir and NiAl, derived from measurements (three are those of functionals that match molecular beams, one of them RPBE), the mean absolute error was 0.41 eV (46% of the mean size) in rev-vdW-DF2, 0.50 (55%) in r²SCAN+rVV10, 0.35 (39%) in optB88-vdW and 0.16 (18%) in RPBE. On average rev-vdW-DF2 put the 7 from the gas 0.56 eV (77%) too low, the 5 splittings on the surface 0.29 eV (31%) too low and the 3 recombinations 0.28 eV (22%) too high. In rev-vdW-DF2, 29 differences between them of over 0.2 eV (0.87 on average) were 58% off, and 86% had the right sign. So rev-vdW-DF2 missed our pass mark (0.2 eV and 25%, with differences under 50% off and 85% right in sign). RPBE met it. Trends between faces are barely tested. No measured case had a halogen, a precursor or a large ligand, or was on Mo or a silicide.", "In all 26 whole reactions that were checked against tabulated enthalpies (of metal halides, carbonyls and RuO₄), all four methods put the way from the gaseous precursor to the film too far uphill, by a mean 1.6 to 1.9 eV a molecule (47% to 57% of the mean size). Their spread doesn't show this error, and how it's shared among the steps is unknown.", "A random 162 steps were searched again on PET-MAD alone, about three times as hard and from another seed. In rev-vdW-DF2 its top was over 0.1 eV lower (about 14% of a typical barrier) in 24, and that much higher in 11. Only 10 of the lower ones were converged saddles that lead to the products, and those were at most 0.5 eV lower.", "As a test of the program alone, VASP made r²SCAN+rVV10 single points on the same structures for 1099 steps of smaller fragments without spin. Its barriers differed from our DFT code's by a mean 0.004 eV (0.6% of their mean size), and by at most 0.03."], "outcome": "The top is a saddle that was converged on DFT's forces, with a negative curvature along its mode. DFT relaxations from its two sides gave the structures before and after it. Those could stop at 0.05 eV/Å, so either may be a shelf and no true minimum.", "top_above_the_reactants_eV": {"rev-vdW-DF2": 0.11, "r²SCAN+rVV10": 0.02, "optB88-vdW": 0.11, "RPBE": 0.08, "range": "0.09 eV, of values near zero (0.09 eV without RPBE)"}, "reaction_energy_eV": {"rev-vdW-DF2": -0.14, "r²SCAN+rVV10": -0.22, "optB88-vdW": -0.15, "RPBE": -0.19, "range": "0.08 eV, 46% of their mean size (0.08 eV without RPBE)", "signs": "agree"}, "rates": {"about": "By transition-state theory, at kT/h over the highest in free energy of the top and the two sides, with no tunnelling, diffusion or count of equivalent paths. Where two fragments meet, a constant is per site, and is to be multiplied by both coverages. The adsorbate's atoms vibrate harmonically on a rigid slab, with imaginary modes and those under 50 cm⁻¹ raised to that, which understates the entropy of what is loosely bound.", "°C": [200, 300, 400], "forward": {"rev-vdW-DF2_zero_point_change_to_the_top_eV": -0.04, "rev-vdW-DF2_prefactor_over_the_top_at_300_°C_per_s": "7.5e+12", "log10_rate_constant_per_s": {"rev-vdW-DF2": [12.1, 12.2, 12.4], "r²SCAN+rVV10": [13.0, 13.0, 13.0], "optB88-vdW": [12.0, 12.2, 12.3], "RPBE": [12.4, 12.5, 12.6], "range": [1.0, 0.8, 0.7], "range_without_RPBE": [1.0, 0.8, 0.7]}}, "backward": {"rev-vdW-DF2_zero_point_change_to_the_top_eV": -0.03, "rev-vdW-DF2_prefactor_over_the_top_at_300_°C_per_s": "7.8e+12", "log10_rate_constant_per_s": {"rev-vdW-DF2": [10.5, 11.0, 11.3], "r²SCAN+rVV10": [10.6, 11.1, 11.4], "optB88-vdW": [10.4, 10.9, 11.2], "RPBE": [10.3, 10.8, 11.1], "range": [0.3, 0.3, 0.3], "range_without_RPBE": [0.2, 0.2, 0.2]}}}, "in_rev-vdW-DF2": {"apart": {"CuH*": "Cu to 5 Al and 1 Cu; H to 1 Al", "Cu*": "Cu to 5 Al and 1 Cu", "H*": "H to 1 Al and 1 Cu"}, "along_the_path": {"before": {"eV_against_the_top_on_the_structures_mesh": -0.03, "parting_Cu1–H2_Å": 1.83, "bonded": "Cu to 5 Al and 1 Cu; H to 1 Al and 1 Cu"}, "top": {"eV_against_the_top_on_the_structures_mesh": 0.0, "parting_Cu1–H2_Å": 2.28, "bonded": "Cu to 5 Al and 1 Cu; H to 1 Al and 1 Cu"}, "after": {"eV_against_the_top_on_the_structures_mesh": -0.09, "parting_Cu1–H2_Å": 3.32, "bonded": "Cu to 5 Al and 2 Cu; H to 1 Al and 1 Cu"}}, "at_the_top": {"bonds_to_the_slab_Å": {"Cu1–Al(s)": [2.36, 2.45, 2.6, 2.63, 2.81], "Cu1–Cu(s)": [2.68], "H2–Cu(s)": [1.71], "H2–Al(s)": [1.78]}, "bader_charge_e": -1.44, "bader_charges_e": {"Cu1": -0.87, "H2": -0.57}, "work_function_eV": {"clean": 4.6, "with_it": 4.56}, "d_band_centre_of_the_bonded_atoms_when_clean_eV": -3.3, "largest_move_of_a_slab_atom_Å": 0.27, "wavenumbers_cm-1": "207i 95 133 164 967 1202", "structure_Å": "Cu1 0.00 0.00 0.12; H2 1.70 1.21 1.03; Al(s) 0.66 0.60 -2.07; Al(s) 1.65 -1.88 -0.72; Al(s) -1.45 2.03 -0.60; Cu(s) 2.62 0.46 -0.20; Al(s) -1.95 -1.47 0.06; Al(s) 1.19 2.54 -0.05"}}, "run_times": ["a search for a fragment's poses with the learned potential PET-MAD (74 atoms): 135 s on 16 vCPUs (AMD EPYC).", "a search for a step's saddles with the learned potential PET-MAD (74 atoms): 524 s on 16 vCPUs (Intel Xeon).", "rev-vdW-DF2 search for a saddle and its ends in our DFT code, with the learned potential PET-MAD choosing the steps (74 atoms): 269 s on 16 vCPUs (AMD EPYC).", "rev-vdW-DF2 relaxation of a slab in our DFT code (72 atoms): 53 s on 16 vCPUs (Intel Xeon).", "rev-vdW-DF2 single point on a slab in our DFT code, with a search for lower electronic states, 3 runs (72 to 74 atoms): 13 to 301 s each on 16 vCPUs (AMD EPYC, Intel Xeon).", "r²SCAN+rVV10 single point on a slab in our DFT code, with a search for lower electronic states, 2 runs (72 to 74 atoms): 148 to 175 s each on 16 vCPUs (Intel Xeon).", "optB88-vdW single point on a slab in our DFT code, with a search for lower electronic states, 2 runs (72 to 74 atoms): 34 to 69 s each on 16 vCPUs (AMD EPYC, Intel Xeon).", "RPBE single point on a slab in our DFT code, with a search for lower electronic states, 2 runs (72 to 74 atoms): 32 to 50 s each on 16 vCPUs (AMD EPYC, Intel Xeon).", "searches for saddles and their ends with a learned potential, and not DFT (74 atoms): 22 s on one shared H100.", "rev-vdW-DF2 force constants of an adsorbate by finite differences in our DFT code (74 atoms): 207 s on 16 vCPUs (Intel Xeon)."]}